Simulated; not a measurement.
{"formula": "La2Sc3Pt4", "space_group": "P2_1/c", "property": "orbital make-up of the electronic states", "method": {"name": "r²SCAN, with Löwdin's projections of the states", "program": "our DFT code", "known_error": "In our tests on 61 crystals, our DFT code and VASP agreed within 0.05 eV on a centre and 1 point on a share nine times in ten, but another choice of orbitals often changes a share by 10 to 60% of itself, and typically moves a centre by 0.1 eV, or by 0.3 for an early metal's d and 0.7 for a metal's p."}, "notes": ["Our DFT code projects the states on free atoms' orbitals, made orthogonal by Löwdin's method, and our own script averages over energy, so counts and shares are approximate.", "A shell's centre is the mean energy of the middle 80% of its filled states, over all its element's atoms, and its marks are the means around their 10% and 90% points. Its count includes its share of the bonds, so a formally empty shell has one too.", "Energies are from the Fermi level, and states are counted down to −12 eV, or −17 for La 5d and Sc 3d. A shell may have gaps between its marks, so its centre is a mean and needn't be a level. Weight in a distant band can pull a mark far out, and the centre too.", "Densities of states are of both spins, and are converged to about 5%, except beside narrow peaks and in dips. Those at the Fermi level are averaged over about 0.1 eV, so beside a steep edge they take in its tail.", "The rest of the states lies in shells that aren't named, such as most elements' outer s, or in no orbital, as between the atoms. Most metals' empty p shells aren't projected on, so their neighbours' counts and shares take in part of that weight.", "The d shells of La and Sc are wide enough to take in part of the neighbours' states, so their weight in the filled states and at the Fermi level can be too high.", "The f shell of La is empty in the free atom, so its count is mixed in from other states, and its weight in the filled states and at the Fermi level depends much on the projection.", "These states are calculated without spin–orbit coupling, which would split Pt 5d."], "structure": {"cell": {"a": 7.275, "b": 7.329, "c": 7.906, "beta": 110.31}, "sites": [["La", "4e", 0.3075, 0.1723, 0.419], ["Sc", "2a", 0, 0, 0], ["Sc", "4e", 0.2467, 0.6541, 0.2501], ["Pt", "4e", 0.0093, 0.6438, 0.8792], ["Pt", "4e", 0.4016, 0.5524, 0.6284]], "relaxed_in": "r²SCAN", "starting_structure": "a calculated one from the Alexandria database"}, "values": {"filled_shells": {"La 5d": {"electrons_per_atom": 2.2, "centre_eV": -2.72, "lower_mark_eV": -4.9, "upper_mark_eV": -0.3}, "La 4f": {"electrons_per_atom": 0.2, "centre_eV": -2.44, "lower_mark_eV": -4.2, "upper_mark_eV": -0.2}, "Sc 3d": {"electrons_per_atom": 1.7, "centre_eV": -2.44, "lower_mark_eV": -4.7, "upper_mark_eV": -0.2}, "Pt 5d": {"electrons_per_atom": 9.0, "centre_eV": -3.68, "lower_mark_eV": -4.6, "upper_mark_eV": -2.8}}, "states_at_the_fermi_level_per_eV_per_atom": 0.78, "mean_states_per_eV_per_atom_in_ranges_from_the_fermi_level": {"−1.5 to 0 eV": 0.48, "−0.3 to 0 eV": 0.61, "0 to 0.3 eV": 0.91, "0 to 1.5 eV": 1.1}, "shares_at_the_fermi_level_percent": {"Sc 3d": 39, "La 5d": 28, "Pt 5d": 7, "La 4f": 4, "the rest": 23}, "states_at_the_fermi_level_per_eV_per_atom_of_its_element": {"La 5d": 0.97, "La 4f": 0.13, "Sc 3d": 0.91, "Pt 5d": 0.12}}, "ground_state": {"method": "r²SCAN", "program": "our DFT code", "energy_above_hull_meV_per_atom": 0, "magnetic_order": "none"}, "notes_on_the_results": {"notes": ["Within 1.5 eV of the Fermi level the density of states, per eV and atom and averaged over about 0.1 eV, is highest (1.54) at +1.35 eV. Within 1.5 eV of the Fermi level it is lowest (0.34) at the lower end of that range."]}, "run_times": {"this_property": ["Our DFT code, r²SCAN single point with density of states (18 atoms, 5×5×5 k-mesh, 810-point k-mesh for the density of states): 97 s on 16 vCPUs (AMD EPYC)."]}}